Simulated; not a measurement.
{"formula": "C13H16O2", "space_group": "P2_1", "property": "band gap", "method": {"name": "HSE06, without phonons or spin–orbit coupling, but for the values that name the coupling", "program": "dft", "known_error": "In our tests on crystals of molecules or rare-gas atoms, HSE06's gap was 2 to 4.6 eV narrower than our G₀W₀'s and 3.8 narrower than one measured band gap, though 0.3 above one edge of absorption."}, "notes": ["HSE06's band edges were sought on its k-mesh, at points where the ground state's bands lie at or near their edges, and where its own levels pointed to a narrower gap. So a place that symmetry doesn't fix is usually taken from those bands, and is only rough.", "Coordinates of k are in the reciprocal axes of the conventional cell."], "structure": {"cell": {"a": 6.62, "b": 11.864, "c": 6.825, "beta": 109.35}, "sites": [["C", "2a", 0.0098, 0, 0.2537], ["C", "2a", 0.0217, 0.9708, 0.0499], ["C", "2a", 0.1171, 0.5132, 0.126], ["C", "2a", 0.1594, 0.584, 0.7385], ["C", "2a", 0.2261, 0.6632, 0.9244], ["C", "2a", 0.2869, 0.5957, 0.13], ["C", "2a", 0.3199, 0.3028, 0.5355], ["C", "2a", 0.3473, 0.6793, 0.3117], ["C", "2a", 0.3479, 0.1428, 0.8093], ["C", "2a", 0.3779, 0.1852, 0.0293], ["C", "2a", 0.4079, 0.7448, 0.9269], ["C", "2a", 0.4593, 0.2377, 0.7199], ["C", "2a", 0.4914, 0.0392, 0.8279], ["H", "2a", 0.0871, 0.7155, 0.9181], ["H", "2a", 0.1461, 0.9113, 0.0494], ["H", "2a", 0.0998, 0.63, 0.5918], ["H", "2a", 0.1088, 0.4852, 0.2751], ["H", "2a", 0.1819, 0.1279, 0.7145], ["H", "2a", 0.1819, 0.3394, 0.5659], ["H", "2a", 0.2235, 0.7407, 0.3101], ["H", "2a", 0.2574, 0.2476, 0.0322], ["H", "2a", 0.296, 0.5334, 0.7319], ["H", "2a", 0.2616, 0.2473, 0.4007], ["H", "2a", 0.3609, 0.7995, 0.7902], ["H", "2a", 0.3946, 0.633, 0.4587], ["H", "2a", 0.3762, 0.1167, 0.1356], ["H", "2a", 0.4133, 0.3702, 0.4974], ["H", "2a", 0.4479, 0.9924, 0.6822], ["H", "2a", 0.4866, 0.9814, 0.9504], ["O", "2a", 0.1261, 0.9547, 0.413], ["O", "2a", 0.4538, 0.8151, 0.1078]], "relaxed_in": "r²SCAN+rVV10", "starting_structure": "a measured one from the Crystallography Open Database"}, "values": {"band_gap_eV": 4.36, "gap_type": "indirect", "valence_top_at": "near k = (0.3, 0.01, −0.44)", "conduction_bottom_at": "Γ", "least_direct_gap_eV": 4.45, "least_direct_gap_at": "Γ", "band_gap_with_spin_orbit_eV": 4.36}, "ground_state": {"method": "r²SCAN+rVV10", "program": "dft", "energy_above_hull_meV_per_atom": 154, "band_gap_eV": 3.09, "magnetic_order": "none"}, "notes_on_the_results": {"notes": ["Spin–orbit coupling doesn't change the gap in r²SCAN on this structure, and so is taken not to change HSE06's.", "The remaining notes are on the crystal's structure and ground state.", "Its volume ends 8% smaller than in the measured structure from which it began. The calculation leaves out thermal and zero-point expansion."]}, "run_times": {"this_property": ["HSE06 single point with band energies (62 atoms, 12 k-points, bands at 8 k-points): 56 s on 16 vCPUs (Intel Xeon).", "r²SCAN single point, 2 runs (62 atoms): 10 s (18 k-points) and 26 s (90 k-points) on 16 vCPUs (Intel Xeon).", "r²SCAN single point with band energies, 3 runs (62 atoms, 18 k-points): from 17 s (bands at 17 k-points) to 52 s (bands at 81 k-points) on 16 vCPUs (Intel Xeon), summing to 1.9 min.", "r²SCAN+SOC single point with band energies (62 atoms, 18 k-points, with a search for the band edges over many further k-points): 2.1 min on 16 vCPUs (Intel Xeon).", "Together these used 88 vCPU-minutes.", "Of these, the runs added for a study of the band edges with spin–orbit coupling (methods run: r²SCAN, r²SCAN+SOC) used 73 vCPU-minutes.", "A calculation may also rest on runs that weren't added for it."]}}